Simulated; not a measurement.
{"material": "amorphous SiO₂/largely crystalline HfO₂ with an oxide layer of 50% Al and 50% Lu", "family": "dipole layers between amorphous silica and largely crystalline hafnia", "design": {"dopant": "Al", "codopant": "Lu", "share": 50}, "added_cations_1e14_per_cm2": {"Al": 3.63, "Lu": 3.63}, "method": "Learned potentials made this structure. NEP89 quenched the two films, and PET-MAD relaxed them, and then, with every mass set to 25 u, melted the middle of the stack at 5000 K, held it at 3200 K for 4.5 ps, cooled it to 1400 K in 9 ps and then to 100 K, and relaxed it. r²SCAN at 500 eV (PAW, Γ point, dipole correction) then relaxed it for up to 12 steps, towards 0.12 eV/Å. Atoms tagged 0 stayed where the potentials put them, and those tagged 2 moved as one body. The undoped stacks' and crystalline oxides' values were calculated beforehand in the DFT code, with the same PAW files. A threshold shift is the vacuum step of a blank, which is the same stack with a layer of HfO₂, less this stack's.", "check_against_measurements": "This method missed its check: for six elements, differences between mean shifts were 0.32 V off, where 0.25 was allowed and predicting no change gives 0.44. That supports a large change's direction, and not its size. The other quantities are unchecked. Measured with Al alone, in other stacks: +40 mV for each 10¹⁴/cm² (Suarez-Segovia et al., IEEE Electron Device Letters), and +0.12 V for 0.56 nm of its oxide (Zheng et al., IEEE Transactions on Electron Devices, 2022). No measured shift was compared for Lu.", "limits": "There is no silicon channel, gate metal or fixed charge, and the layer was put at the interface by hand. The potentials have no explicit long-range electrostatics. PET-MAD's energies favour large dipoles more than r²SCAN's do, so it probably exaggerates differences between layers. The slab's free faces can set its gap. The melt's height is fixed by an assumed volume for each oxide, which the added thickness mostly repeats.", "note": "This is one small glass. Its step scatters from glass to glass by 0.6 to 1.2 V, depending on the layer, so only the mean of many is a prediction. A state's shares are as the DFT code divides it among the atoms, and another division would give other shares.", "zero_of_the_shifts": "The blank only adds HfO₂ to HfO₂, which should shift nothing, yet its vacuum step lies 0.26 ± 0.05 V from that of the stack with no layer, for an unknown cause. So the zero of these shifts is unsure by about that much, and those from the blank were mostly more negative than the measured ones. This layer's mean shift is negative from the blank and positive from the stack with no layer, so the calculation doesn't show which way it moves a threshold.", "threshold_shift_of_all_cells_V": {"mean": -0.135, "standard_error": 0.084, "cells": 128, "mean_from_the_stack_with_no_layer": 0.13}, "r2SCAN": {"vacuum_step_hafnia_less_silica_eV": -0.552, "slab_gap_eV": 3.92, "highest_filled_state_shares": {"O": 0.92, "Si": 0.0, "Hf": 0.02, "Lu": 0.04, "Al": 0.01}, "lowest_empty_state_shares": {"O": 0.44, "Si": 0.0, "Hf": 0.55, "Lu": 0.0, "Al": 0.0}, "threshold_shift_V": -0.464, "largest_force_left_eV_per_angstrom": 0.108, "dopants": {"Al": {"effective_coordination_number": 4.19, "oxygen_bond_angstrom": 1.78, "share_of_its_oxygens_on_Si": 0.25, "share_of_its_oxygens_on_Hf": 0.69}, "Lu": {"effective_coordination_number": 5.29, "oxygen_bond_angstrom": 2.204, "share_of_its_oxygens_on_Si": 0.43, "share_of_its_oxygens_on_Hf": 0.57}}, "Si_O_Si_bridges": 40, "oxygens_on_one_Si": 16, "O_O_bonds": 0}, "structure_from_the_learned_potentials": {"cell_angstrom": [10.5, 10.5, 29.0], "elements": "O Si O O O Si Si Si Si O O Si O O O O Si O O O O O O Si O Si O O O O O Si O O O O Si O O Si O O Si O Si Si O O O Si Si Si Si O Si Si O Si O O O Si Si O O O O O O O O O O Hf O O O Hf Hf Hf O O O Hf O O O O Hf Hf Hf Hf O Hf Hf O O O O O Hf Hf O O O Hf Hf Hf O O O O O O O Hf O O O O O O O Hf O O Hf Hf Hf O O Hf O O O O Hf O O O O O O Hf O O O Lu Al Lu Al O O O O Al Lu Al Lu O O O O O", "tags": "10011101111111000001100011010111011110101011100001010001110100000111000122221112212121111111212211222121222122221112111221121212211122112211221211111111111111111111", "positions_angstrom": [[3.519, 4.501, 11.188], [4.524, 10.298, 5.936], [1.972, 4.996, 6.482], [3.526, 10.451, 10.038], [1.095, 4.319, 9.942], [3.632, 3.882, 15.741], [3.104, 3.962, 7.052], [7.983, 8.932, 15.943], [5.781, 7.47, 10.242], [0.909, 8.643, 10.398], [3.556, 6.61, 13.095], [0.987, 9.382, 11.859], [1.814, 0.292, 11.801], [6.748, 4.924, 13.476], [4.598, 0.019, 7.574], [3.506, 0.895, 5.272], [0.924, 6.164, 6.947], [7.426, 4.479, 6.329], [9.435, 8.549, 8.646], [10.059, 4.43, 12.028], [7.487, 10.363, 12.034], [1.912, 10.171, 6.877], [0.801, 6.593, 8.516], [9.848, 1.529, 6.28], [1.021, 8.228, 17.231], [0.378, 5.333, 10.994], [3.828, 8.836, 5.711], [9.299, 1.91, 12.124], [4.62, 3.964, 6.385], [2.13, 3.254, 15.603], [1.664, 6.232, 11.48], [10.495, 7.632, 9.484], [3.237, 8.404, 8.23], [9.434, 9.587, 15.548], [4.301, 6.852, 10.593], [3.272, 8.206, 15.238], [3.03, 1.109, 11.02], [7.57, 10.186, 7.529], [7.192, 4.586, 10.917], [2.565, 8.672, 6.756], [9.915, 9.763, 12.218], [9.697, 3.078, 6.686], [10.175, 3.065, 12.941], [6.625, 7.441, 11.677], [3.286, 6.083, 11.592], [2.15, 1.126, 6.155], [9.974, 0.565, 7.593], [9.91, 5.659, 6.563], [6.497, 2.114, 6.916], [2.667, 3.913, 9.892], [7.138, 0.727, 6.345], [8.864, 0.456, 11.53], [8.919, 4.444, 7.034], [8.658, 4.427, 8.653], [4.135, 9.626, 8.858], [7.246, 4.976, 9.355], [5.466, 8.874, 9.515], [2.467, 7.442, 14.014], [6.092, 4.233, 8.531], [1.655, 8.505, 13.049], [2.488, 2.455, 7.051], [8.942, 10.105, 8.411], [6.124, 3.7, 6.988], [1.508, 7.546, 6.273], [8.492, 1.073, 5.5], [6.772, 6.56, 9.288], [8.939, 0.31, 9.898], [9.824, 6.493, 10.466], [3.309, 4.565, 8.517], [6.03, 0.002, 5.4], [0.724, 1.404, 5.423], [2.671, 2.31, 9.996], [3.54, 2.732, 21.91], [5.29, 3.849, 22.191], [0.044, 5.259, 21.709], [5.284, 5.22, 23.66], [3.507, 9.865, 17.568], [6.74, 1.682, 18.692], [8.307, 5.158, 18.107], [7.043, 1.266, 23.3], [7.041, 0.01, 21.719], [7.704, 8.933, 17.487], [1.789, 10.47, 23.672], [8.216, 5.492, 14.802], [7.038, 7.983, 21.902], [4.982, 8.358, 20.104], [2.158, 9.096, 20.089], [4.208, 3.372, 17.221], [0.472, 10.123, 16.612], [3.746, 10.347, 19.419], [2.319, 6.755, 16.8], [3.357, 3.071, 19.09], [3.529, 5.26, 21.709], [0.273, 3.66, 16.35], [8.794, 3.848, 22.194], [8.787, 5.223, 23.661], [1.773, 6.554, 19.505], [6.876, 3.806, 18.589], [8.796, 10.47, 23.671], [5.291, 10.471, 23.674], [5.288, 9.101, 22.201], [3.66, 6.739, 20.001], [3.537, 0.008, 21.717], [1.548, 6.467, 14.909], [0.043, 2.733, 21.912], [3.534, 6.511, 23.295], [1.791, 3.85, 22.198], [10.481, 1.662, 19.105], [0.042, 0.011, 21.713], [0.037, 7.985, 21.904], [5.294, 2.413, 23.72], [1.783, 7.663, 23.724], [8.578, 1.572, 19.469], [7.966, 7.474, 15.232], [3.942, 5.449, 15.978], [3.542, 1.264, 23.3], [8.695, 6.562, 13.047], [9.738, 6.216, 19.077], [4.034, 6.903, 17.991], [1.793, 2.413, 23.728], [5.288, 7.661, 23.722], [2.223, 1.393, 19.152], [5.946, 10.304, 19.1], [7.036, 6.514, 23.29], [10.02, 3.722, 18.487], [7.033, 5.259, 21.705], [5.356, 5.296, 17.644], [8.789, 9.101, 22.197], [0.043, 1.262, 23.301], [0.129, 1.743, 17.002], [6.799, 6.536, 18.618], [6.953, 8.535, 19.268], [7.045, 2.734, 21.907], [8.784, 7.663, 23.721], [9.648, 3.628, 14.436], [9.463, 5.216, 16.412], [1.786, 9.101, 22.198], [3.536, 7.984, 21.91], [4.797, 1.884, 19.613], [4.271, 3.299, 14.392], [1.787, 5.221, 23.671], [8.792, 2.414, 23.727], [8.709, 8.792, 20.112], [0.036, 6.515, 23.294], [4.514, 0.486, 15.016], [0.003, 10.254, 18.551], [1.173, 2.586, 13.078], [2.782, 1.665, 14.015], [3.494, 9.872, 15.844], [5.728, 3.1, 12.855], [7.409, 5.844, 12.117], [1.501, 4.988, 17.456], [6.714, 1.34, 16.816], [1.712, 3.877, 20.039], [6.777, 1.936, 13.979], [0.681, 5.112, 19.171], [0.218, 8.235, 19.393], [6.252, 0.849, 15.194], [7.936, 8.648, 13.138], [6.928, 5.167, 16.36], [4.449, 4.856, 19.483], [1.931, 0.123, 15.345], [6.974, 9.704, 14.911], [4.017, 1.652, 12.159]]}, "structure_after_r2SCAN": {"cell_angstrom": [10.5, 10.5, 29.0], "elements": "O Si O O O Si Si Si Si O O Si O O O O Si O O O O O O Si O Si O O O O O Si O O O O Si O O Si O O Si O Si Si O O O Si Si Si Si O Si Si O Si O O O Si Si O O O O O O O O O O Hf O O O Hf Hf Hf O O O Hf O O O O Hf Hf Hf Hf O Hf Hf O O O O O Hf Hf O O O Hf Hf Hf O O O O O O O Hf O O O O O O O Hf O O Hf Hf Hf O O Hf O O O O Hf O O O O O O Hf O O O Lu Al Lu Al O O O O Al Lu Al Lu O O O O O", "tags": "10011101111111000001100011010111011110101011100001010001110100000111000122221112212121111111212211222121222122221112111221121212211122112211221211111111111111111111", "positions_angstrom": [[3.463, 4.515, 11.194], [4.524, 10.298, 5.936], [1.972, 4.996, 6.482], [3.528, 10.453, 10.042], [1.055, 4.308, 9.924], [3.326, 3.894, 15.749], [3.104, 3.962, 7.052], [7.728, 8.981, 15.926], [5.717, 7.455, 10.203], [0.867, 8.641, 10.378], [3.458, 6.678, 13.063], [0.874, 9.416, 11.813], [1.678, 0.325, 11.686], [6.515, 4.963, 13.422], [4.598, 0.019, 7.574], [3.506, 0.895, 5.272], [0.924, 6.164, 6.947], [7.426, 4.479, 6.329], [9.435, 8.549, 8.646], [9.957, 4.434, 11.982], [7.363, 10.345, 11.97], [1.912, 10.171, 6.877], [0.801, 6.593, 8.516], [9.848, 1.529, 6.28], [0.685, 8.24, 17.18], [0.31, 5.316, 10.967], [3.828, 8.836, 5.711], [9.088, 1.939, 12.078], [4.62, 3.964, 6.385], [1.828, 3.278, 15.566], [1.59, 6.223, 11.456], [10.473, 7.619, 9.476], [3.237, 8.404, 8.23], [9.175, 9.646, 15.544], [4.222, 6.856, 10.544], [3.079, 8.225, 15.218], [2.942, 1.108, 10.982], [7.57, 10.186, 7.529], [7.18, 4.609, 10.895], [2.565, 8.672, 6.756], [9.81, 9.793, 12.178], [9.697, 3.078, 6.686], [9.973, 3.074, 12.907], [6.514, 7.438, 11.644], [3.213, 6.109, 11.571], [2.15, 1.126, 6.155], [9.974, 0.565, 7.593], [9.91, 5.659, 6.563], [6.497, 2.114, 6.916], [2.632, 3.922, 9.88], [7.138, 0.727, 6.345], [8.738, 0.462, 11.5], [8.919, 4.444, 7.034], [8.658, 4.427, 8.653], [4.135, 9.626, 8.858], [7.244, 4.992, 9.343], [5.457, 8.874, 9.491], [2.324, 7.474, 13.964], [6.092, 4.233, 8.531], [1.562, 8.555, 12.989], [2.488, 2.455, 7.051], [8.942, 10.105, 8.411], [6.124, 3.7, 6.988], [1.508, 7.546, 6.273], [8.492, 1.073, 5.5], [6.731, 6.564, 9.253], [8.878, 0.325, 9.874], [9.771, 6.484, 10.428], [3.309, 4.565, 8.517], [6.03, 0.002, 5.4], [0.724, 1.404, 5.423], [2.66, 2.319, 9.945], [3.138, 2.756, 21.848], [4.888, 3.873, 22.129], [-0.358, 5.283, 21.648], [4.882, 5.244, 23.598], [3.096, 9.895, 17.538], [6.417, 1.736, 18.666], [7.951, 5.192, 18.055], [6.641, 1.29, 23.239], [6.639, 0.033, 21.657], [7.43, 8.924, 17.463], [1.387, 10.493, 23.611], [7.916, 5.556, 14.807], [6.636, 8.007, 21.84], [4.592, 8.462, 20.052], [1.821, 9.052, 20.021], [3.872, 3.382, 17.229], [0.225, 10.172, 16.604], [3.415, 10.369, 19.379], [1.98, 6.785, 16.727], [3.025, 3.092, 19.099], [3.127, 5.284, 21.648], [-0.043, 3.664, 16.3], [8.392, 3.871, 22.132], [8.385, 5.246, 23.599], [1.356, 6.542, 19.518], [6.498, 3.866, 18.554], [8.394, 10.494, 23.609], [4.889, 10.494, 23.612], [4.886, 9.124, 22.139], [3.221, 6.822, 19.965], [3.135, 0.032, 21.655], [1.338, 6.509, 14.789], [-0.359, 2.756, 21.85], [3.132, 6.535, 23.233], [1.389, 3.874, 22.136], [10.159, 1.706, 19.088], [-0.36, 0.034, 21.651], [-0.365, 8.008, 21.843], [4.892, 2.436, 23.659], [1.381, 7.687, 23.663], [8.246, 1.641, 19.448], [7.721, 7.525, 15.205], [3.618, 5.466, 15.967], [3.14, 1.287, 23.239], [8.525, 6.574, 13.059], [9.365, 6.246, 19.008], [3.635, 6.958, 17.968], [1.391, 2.436, 23.666], [4.886, 7.684, 23.661], [1.902, 1.41, 19.142], [5.604, 10.348, 18.942], [6.634, 6.537, 23.228], [9.652, 3.749, 18.427], [6.631, 5.282, 21.644], [5.006, 5.362, 17.654], [8.387, 9.124, 22.135], [-0.359, 1.285, 23.239], [-0.14, 1.771, 16.98], [6.417, 6.587, 18.604], [6.582, 8.584, 19.22], [6.643, 2.757, 21.845], [8.382, 7.686, 23.66], [9.408, 3.63, 14.376], [9.14, 5.217, 16.37], [1.384, 9.124, 22.136], [3.134, 8.007, 21.849], [4.48, 1.915, 19.613], [4.02, 3.314, 14.421], [1.385, 5.244, 23.61], [8.39, 2.437, 23.666], [8.333, 8.829, 20.06], [-0.365, 6.538, 23.233], [4.276, 0.511, 15.049], [-0.311, 10.3, 18.531], [0.95, 2.542, 13.052], [2.554, 1.67, 14.017], [3.228, 9.891, 15.828], [5.472, 3.138, 12.871], [7.276, 5.849, 12.105], [1.139, 5.039, 17.4], [6.5, 1.424, 16.784], [1.299, 3.856, 19.973], [6.543, 1.954, 13.957], [0.299, 5.121, 19.108], [-0.167, 8.26, 19.336], [6.013, 0.889, 15.189], [7.758, 8.665, 13.138], [6.593, 5.269, 16.341], [4.05, 4.911, 19.453], [1.673, 0.118, 15.288], [6.724, 9.748, 14.89], [3.85, 1.653, 12.178]]}, "run_times": ["melt and quench of 2 cells with the learned potential PET-MAD, 64 runs (164 atoms): 1,995 to 9,779 s each on 4 vCPUs (AMD EPYC, Intel Xeon).", "r²SCAN relaxation, 128 runs (164 atoms): 112 to 1,323 s each on 16 vCPUs (AMD EPYC, Intel Xeon).", "HSE06 single point, 4 runs (164 atoms): 465 to 847 s each on 16 vCPUs (AMD EPYC, Intel Xeon)."]}